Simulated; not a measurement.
{"material": "amorphous Hf₉₁Sc₉ oxynitride with 7% N", "family": "amorphous high-κ oxides", "design": {"base": "Hf", "second": "Sc", "second_percent": 9, "third": null, "third_percent": 0, "fourth": null, "fourth_percent": 0, "nitrogen": 7}, "nominal_atomic_percent": {"Hf": 31.5, "N": 4.58, "O": 60.81, "Sc": 3.12}, "method": "One cell of this glass, which learned potentials quenched from the melt and DFT then relaxed. One cell's values scatter about the glass's. Springs kept the hot anions from pairing. So fast a quench leaves more disorder than a real glass has, and the composition may really crystallise or unmix. VASP then calculated the cells in r²SCAN+rVV10 at one k-point, without spin. A cell counts as relaxed if no force is over 0.15 eV/Å. A learned potential proposes how the ions follow a strain or a field, and directions in which it slides are pinned. That can leave one cell's modulus a fifth too high. The moduli are Voigt's averages, an upper bound. Neighbours are counted within 1.32 times the cation's usual distance to its three nearest anions, and their means are over the cations. The mean bond length averages each kind of bond's median. The formation energy is from the elements' crystals and molecules, whose runs had their own cutoff and k-meshes, with no correction. The electrons' responses are plain r²SCAN's. The spectrum is of independent electrons on a finer mesh, with the empty bands raised by HSE06's shift. Tauc's line is fitted where α is 30,000 to 200,000 per cm, and no gap is given where it ends well below the cells' lowest transitions. The index is at 633 nm, from ε∞ in a finite field, with that spectrum's dispersion.", "check_against_measurements": {"summary": "Against measurements on dense films and bulk glasses of oxides and oxynitrides, this method's mean error, and its root-mean-square error in a change, were: density 1% low and 5% (45 cases); Young's modulus 18% low and 21% (29 cases); index 1% high and 3% (34 cases); dielectric constant κ 3% low and 37% (76 cases); Tauc gap 13% low and 23% (31 cases, and 1 with no value). Over amorphous materials of all sorts, they were 1% high and 2% for 50 bond lengths, and 1% high and 13% for 53 coordination numbers. No formation energy or thermal conductivity was compared.", "properties": {"density": {"bar": "met", "least_change_taken_as_resolved": "12%"}, "Young's modulus": {"bar": "missed, with an error in a change of 21% (23% among films), against a bar of 11% and 64% for predicting no change", "least_change_taken_as_resolved": "26%"}, "refractive index": {"bar": "missed, with an error in a change of 4.1% among films, against a bar of 3.5% and 19% for predicting no change", "least_change_taken_as_resolved": "7%"}, "dielectric constant κ": {"bar": "missed, with an error in a change of 37% (45% among films), against a bar of 15% and 90% for predicting no change", "least_change_taken_as_resolved": "57%"}, "Tauc gap": {"bar": "missed, with an error in a change of 23%, against a bar of 9% and 39% for predicting no change", "least_change_taken_as_resolved": "26%"}, "mean bond length": {"bar": "missed, with an error in a change of 2.7% among films, against a bar of 2% and 22% for predicting no change", "least_change_taken_as_resolved": "4%"}, "mean coordination number": {"bar": "missed, with an error in a change of 13% (15% among films), against a bar of 10% and 69% for predicting no change", "least_change_taken_as_resolved": "17%"}}}, "atoms_in_the_cell": {"Hf": 31, "N": 4, "O": 62, "Sc": 4}, "density_g_per_cm3": 9.044, "youngs_modulus_gpa": 166.061, "mean_coordination": 6.429, "mean_bond_length_angstrom": 2.122, "formation_energy_ev_per_atom": -3.617, "static_dielectric_constant": 19.736, "refractive_index": 2.142, "tauc_gap_ev": 4.748, "bulk_modulus_gpa": 147.737, "shear_modulus_gpa": 63.253, "electronic_dielectric_constant": 4.433, "hse06_gap_between_levels_at_gamma_ev": 4.416, "failures": [], "structure_from_the_learned_potential": {"cubic_cell_side_angstrom": 10.777, "positions_angstrom": {"Hf": [[0.136, 8.229, 5.353], [2.649, 8.635, 2.588], [9.364, 9.179, 2.878], [1.962, 3.431, 7.599], [9.86, 0.318, 9.756], [10.385, 6.328, 7.826], [3.762, 9.176, 5.504], [6.57, 10.126, 0.388], [10.571, 5.798, 2.577], [4.501, 0.584, 2.58], [2.818, 6.953, 8.39], [7.451, 2.523, 0.04], [2.741, 5.742, 1.167], [2.122, 1.988, 10.453], [2.31, 5.806, 5.211], [10.229, 1.91, 1.767], [10.118, 4.35, 10.303], [5.236, 5.791, 6.698], [0.419, 7.852, 0.213], [5.073, 2.936, 4.888], [4.7, 4.134, 10.13], [10.045, 3.608, 5.119], [3.609, 9.816, 10.404], [4.542, 1.342, 8.129], [6.231, 9.066, 7.927], [2.14, 3.166, 2.6], [7.333, 4.827, 2.416], [8.21, 7.3, 0.248], [5.824, 7.774, 2.629], [9.064, 0.595, 6.431], [7.225, 3.541, 7.772]], "N": [[3.287, 3.775, 0.987], [3.428, 2.907, 9.089], [9.698, 7.529, 1.664], [4.756, 9.529, 1.438]], "O": [[2.581, 7.74, 4.435], [1.407, 7.156, 2.036], [3.49, 5.884, 10.05], [0.649, 9.248, 3.28], [0.539, 4.642, 8.638], [0.27, 1.595, 5.91], [4.714, 10.204, 6.981], [4.001, 7.042, 2.103], [8.904, 5.025, 3.9], [3.622, 2.297, 3.6], [9.514, 7.684, 6.695], [6.276, 1.102, 1.49], [8.947, 7.909, 4.282], [4.203, 4.806, 5.121], [3.886, 7.421, 6.6], [0.809, 3.179, 0.764], [9.456, 6.436, 9.643], [1.28, 6.921, 6.717], [7.906, 0.531, 10.255], [8.684, 2.071, 4.898], [0.884, 2.045, 8.735], [2.033, 9.026, 0.584], [3.115, 5.173, 7.349], [5.65, 5.025, 8.478], [6.033, 2.511, 9.285], [5.734, 0.992, 4.166], [1.048, 7.508, 9.095], [1.096, 1.386, 2.853], [1.699, 9.742, 6.023], [6.422, 3.439, 3.596], [9.503, 2.348, 10.584], [6.191, 3.937, 0.785], [2.743, 0.276, 9.057], [0.713, 5.663, 0.48], [3.075, 10.333, 3.761], [9.032, 5.119, 1.168], [8.324, 2.844, 1.975], [10.328, 10.577, 7.885], [0.335, 6.396, 4.453], [7.021, 8.539, 9.826], [5.367, 10.633, 9.515], [9.751, 9.194, 10.439], [9.04, 0.389, 2.485], [6.644, 6.324, 3.77], [2.18, 5.065, 3.185], [1.221, 4.114, 5.752], [8.582, 2.127, 7.62], [6.819, 4.708, 6.105], [9.388, 4.959, 6.583], [0.023, 3.611, 3.151], [5.664, 2.397, 6.764], [4.037, 8.371, 9.084], [3.326, 0.913, 0.893], [7.569, 10.206, 7.15], [6.693, 6.447, 1.192], [9.926, 10.125, 4.977], [7.456, 8.92, 1.815], [0.487, 0.644, 0.34], [2.959, 1.781, 6.756], [6.551, 7.374, 6.834], [8.168, 4.078, 9.503], [5.2, 8.779, 4.219]], "Sc": [[1.411, 0.494, 7.423], [8.107, 6.393, 5.374], [1.003, 0.234, 4.425], [7.466, 1.605, 3.319]]}}, "structure_relaxed_by_dft": {"cubic_cell_side_angstrom": 10.747, "positions_angstrom": {"Hf": [[0.169, 8.207, 5.319], [2.637, 8.619, 2.581], [9.33, 9.156, 2.872], [1.958, 3.418, 7.571], [9.827, 0.376, 9.691], [10.367, 6.316, 7.806], [3.741, 9.162, 5.492], [6.57, 10.1, 0.385], [10.546, 5.785, 2.571], [4.495, 0.585, 2.566], [2.822, 6.93, 8.359], [7.424, 2.519, 0.044], [2.726, 5.732, 1.154], [2.111, 1.983, 10.423], [2.31, 5.792, 5.189], [10.2, 1.907, 1.765], [10.1, 4.344, 10.274], [5.227, 5.762, 6.663], [0.409, 7.856, 0.203], [5.066, 2.918, 4.886], [4.693, 4.123, 10.098], [10.012, 3.594, 5.109], [3.607, 9.793, 10.377], [4.544, 1.337, 8.109], [6.187, 9.02, 7.929], [2.136, 3.163, 2.599], [7.313, 4.811, 2.416], [8.186, 7.266, 0.246], [5.805, 7.747, 2.614], [9.026, 0.568, 6.427], [7.237, 3.528, 7.744]], "N": [[3.272, 3.76, 0.971], [3.421, 2.892, 9.053], [9.673, 7.501, 1.663], [4.748, 9.491, 1.438]], "O": [[2.516, 7.734, 4.434], [1.395, 7.151, 2.021], [3.492, 5.88, 10.023], [0.64, 9.23, 3.274], [0.562, 4.637, 8.613], [0.268, 1.605, 5.89], [4.69, 10.176, 6.966], [3.976, 7.019, 2.126], [8.879, 5.009, 3.893], [3.622, 2.296, 3.586], [9.497, 7.648, 6.657], [6.26, 1.106, 1.491], [8.912, 7.883, 4.263], [4.176, 4.781, 5.084], [3.872, 7.389, 6.554], [0.8, 3.183, 0.766], [9.461, 6.44, 9.626], [1.289, 6.901, 6.702], [7.888, 0.541, 10.228], [8.631, 2.075, 4.933], [0.858, 2.034, 8.707], [2.031, 9.016, 0.578], [3.12, 5.149, 7.323], [5.646, 4.992, 8.436], [6.018, 2.505, 9.267], [5.723, 0.98, 4.169], [1.061, 7.493, 9.069], [1.111, 1.375, 2.83], [1.692, 9.716, 6.001], [6.397, 3.424, 3.578], [9.475, 2.356, 10.559], [6.173, 3.929, 0.793], [2.73, 0.278, 9.03], [0.715, 5.654, 0.472], [3.062, 10.317, 3.761], [9.007, 5.11, 1.155], [8.307, 2.847, 1.976], [10.315, 10.524, 7.844], [0.317, 6.362, 4.454], [6.993, 8.508, 9.8], [5.359, 10.611, 9.496], [9.723, 9.206, 10.416], [9.011, 0.4, 2.488], [6.621, 6.301, 3.77], [2.13, 5.068, 3.156], [1.211, 4.11, 5.729], [8.572, 2.059, 7.694], [6.788, 4.663, 6.059], [9.331, 4.916, 6.601], [0.012, 3.577, 3.151], [5.676, 2.372, 6.752], [4.059, 8.35, 9.032], [3.329, 0.904, 0.877], [7.529, 10.169, 7.145], [6.659, 6.426, 1.188], [9.889, 10.1, 4.964], [7.44, 8.891, 1.808], [0.483, 0.651, 0.323], [2.956, 1.777, 6.717], [6.535, 7.343, 6.818], [8.15, 4.092, 9.476], [5.164, 8.744, 4.204]], "Sc": [[1.423, 0.481, 7.401], [8.086, 6.381, 5.364], [1.0, 0.248, 4.409], [7.444, 1.606, 3.318]]}}, "run_times": ["melt and quench on the learned potential PET-MAD-S 1.6 (with VASP's single points, to correct its pressure), 6 runs (99 to 101 atoms): 5,706 to 10,586 s each on 4 vCPUs (AMD EPYC).", "r²SCAN+rVV10 relaxation in VASP, 6 runs (99 to 101 atoms): 314 to 1,493 s each on 16 vCPUs (AMD EPYC, Intel Xeon).", "r²SCAN response to a field in VASP, 4 runs (101 atoms): 1,482 to 2,258 s each on 16 vCPUs (AMD EPYC).", "r²SCAN+rVV10 force constants in VASP, 4 runs (101 atoms): 708 to 1,389 s each on 16 vCPUs (AMD EPYC, Intel Xeon).", "r²SCAN+rVV10 elastic constants in VASP, 6 runs (99 to 101 atoms): 970 to 2,225 s each on 16 vCPUs (AMD EPYC, Intel Xeon).", "HSE06 levels in VASP, 4 runs (101 atoms): 230 to 355 s each on 16 vCPUs (AMD EPYC).", "r²SCAN optical spectrum in VASP, 4 runs (101 atoms): 518 to 1,467 s each on 16 vCPUs (AMD EPYC, Intel Xeon)."]}